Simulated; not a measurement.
{"formula": "Mn2(SO3)(OH)2", "space_group": "Pnma", "property": "refractive index and optical absorption", "method": {"name": "r²SCAN+U by independent particles, moved to HSE06's gap, without excitons, local fields, phonons or spin–orbit coupling", "program": "dft", "known_error": "We have no test on magnets, and in our tests on 54 other crystals with direct gaps over 1.2 eV, it missed the refractive index measured below the gap by 3% on average."}, "notes": ["In a magnet one shift for all transitions is crude, and those within an ion's own shell, which colour many such crystals, are missing.", "The onsets share the error of HSE06's gap. We have no test on such salts of divalent manganese, and in our tests on ten ionic halides without moments, to which it gave 4 to 6 eV, HSE06 was 1.1 to 2.6 eV narrower than the measured band gap.", "Coordinates of k are in the reciprocal axes of the conventional cell.", "The remaining notes are on the crystal's structure and ground state.", "In our tests on oxides of divalent Mn or Ni, the gap in r²SCAN with a U was mostly too narrow, by up to 1.8 eV.", "r²SCAN+U can choose the wrong magnetic order, or give one to a crystal that really has none."], "values": {"refractive_index_at_long_wavelengths": 1.75, "electronic_permittivity": 3.06, "refractive_index_at_589_nm": 1.77, "refractive_index_at_589_nm_by_polarisation": {"along a": 1.77, "along b": 1.8, "along c": 1.76}, "birefringence_at_long_wavelengths": 0.043, "birefringence_at_589_nm": 0.043, "abbe_number": 44, "onset_of_direct_absorption_at_1_per_μm_eV": 5.32, "onset_above_band_gap_eV": 0.26, "onset_of_direct_absorption_at_10_per_μm_eV": 5.95, "direct_absorption_at_589_nm_per_μm": 0, "efficiency_of_an_ideal_solar_cell_0.5_μm_thick_by_direct_absorption_percent": 0.0}, "structure": {"cell": {"a": 7.38, "b": 10.351, "c": 5.729}, "sites": [["Mn", "8d", 0.0972, 0.0583, 0.2362], ["H", "8d", 0.1741, 0.6484, 1.0164], ["S", "4c", 0.3389, 0.25, 0.8933], ["O", "4c", 0.1868, 0.25, 0.079], ["O", "8d", 0.044, 0.6319, 0.4485], ["O", "8d", 0.1609, 0.5652, 0.9418]], "relaxed_in": "r²SCAN+U (U = 1.7 eV on Mn)", "starting_structure": "a measured one from the Crystallography Open Database"}, "ground_state": {"method": "r²SCAN+U", "program": "dft", "energy_above_hull_meV_per_atom": 52, "magnetic_order": "antiferromagnetic"}, "notes_on_the_results": {"notes": ["Every transition is moved up by 1.04 eV, which makes the least direct gap 5.10 eV, as in HSE06. The band gap in HSE06 is 5.06 eV, and without phonons nothing is absorbed between the two.", "The transition across r²SCAN+U's least direct gap, at a point near k = (0, 0.21, 0.4), is forbidden or nearly so: its Kane energy 2|p|²/m is under 0.01 eV. The first transition at that point whose mean Kane energy is 1 eV or more lies 2.71 eV higher.", "The polarisations' onsets lie close together: their spread, from where one reaches 1 per μm to where all do, is 0.06 eV.", "Up to 12 eV, the mean ε₂, smoothed by 0.1 eV, has a peak of 3.0 at 9.0 eV."]}, "run_times": {"this_property": ["HSE06 single point with band energies (40 atoms, 18 k-points, bands at 8 k-points, spin-polarised): 58 s on 16 vCPUs (AMD EPYC).", "r²SCAN+U single point with independent-particle optics (40 atoms, 90 k-points, 45-point k-mesh for the optics, 279 bands, k·p interpolation between the k-points, spin-polarised): 1.7 min on 16 vCPUs (AMD EPYC).", "r²SCAN+U single point with independent-particle optics (40 atoms, 90 k-points, 1 k-point for the optics, 103 empty bands, spin-polarised): 91 s on 16 vCPUs (AMD EPYC).", "Together these used 67 vCPU-minutes."]}}